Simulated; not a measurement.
{"formula": "Na2Sr3CeS6", "space_group": "C2/m", "property": "Bader charges", "method": {"name": "r²SCAN+rVV10, with Bader's analysis of the density", "program": "our DFT code", "known_error": "In our tests on over 100 crystals, our DFT code's and VASP's mean charges of an element differed by 0.01 e in the median, and by about 0.3 e at most, in perchlorates, where our DFT code's match a calculation with all the electrons."}, "notes": ["A Bader charge is not an oxidation state: in a salt it's usually smaller, and in an alloy it also counts how the atoms share the space.", "Our own script averages the atoms' charges, and gives any maximum of the density on a bond between two like atoms of a non-metal or metalloid to those atoms.", "The remaining notes are on the crystal's structure and ground state.", "r²SCAN leaves the 4f electron of trivalent Ce at the Fermi level, which can make an insulator a metal. A partly filled 4f shell has several states in r²SCAN, and a calculation can end in one that is up to 0.1 eV per atom above the lowest.", "The gap in r²SCAN+rVV10 is typically 20 to 30% too narrow, by our tests."], "caution": "The crystal's structure or ground state is in some doubt; see the notes after the results.", "values": {"mean_charges_e": {"Na": 0.86, "Sr": 1.51, "Ce": 1.99, "S": -1.37}, "mean_basin_volumes_Å3": {"Na": 9.4, "Sr": 18.6, "Ce": 18.8, "S": 34.5}}, "structure": {"cell": {"a": 7.198, "b": 12.453, "c": 7.111, "beta": 109.54}, "sites": [["Na", "4g", 0, 0.1652, 0], ["Sr", "2c", 0, 0, 0.5], ["Sr", "4h", 0, 0.3279, 0.5], ["Ce", "2b", 0, 0.5, 0], ["S", "4i", 0.2668, 0, 0.2374], ["S", "8j", 0.237, 0.3422, 0.237]], "relaxed_in": "r²SCAN+rVV10", "starting_structure": "a calculated one from the Alexandria database"}, "ground_state": {"method": "r²SCAN+rVV10", "program": "our DFT code", "energy_above_hull_meV_per_atom": 26, "magnetic_order": "none"}, "notes_on_the_results": {"notes": ["The remaining notes are on the crystal's structure and ground state.", "Its Ce comes out tetravalent, with no moment, which is doubtful in a compound without N, O, F or Cl: in our tests Ce was trivalent in all 30 such compounds that had a gap and a measured structure, though most of their formulas ask for that. So the real crystal, if it exists, may have moments on Ce, and then a narrower gap or none, whatever the method's usual error."]}, "run_times": {"this_property": ["Our DFT code, r²SCAN+rVV10 single point with Bader charges (12 atoms, 135 k-points): 15 s on 16 vCPUs (Intel Xeon)."]}}